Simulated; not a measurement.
{"formula": "Y4CN", "space_group": "Imma", "property": "surface energy and work function", "of": {"face": "(0 1 1)", "terminations": ["3 Y, with Y at 0.10 Å beneath it as cut", "C, with 3 Y at 1.52 Å beneath it as cut"]}, "method": {"name": "r²SCAN on a slab", "program": "dft", "known_error": "In our r²SCAN tests, work functions were 0.2 eV too low on average and up to 0.7 (37 faces of 16 crystals), and five elements' mean surface energies within 21% of measurement; compounds' are untested."}, "notes": ["The surface stress is rough: in our test on one face of a metal, it went from 0.8 to 1.9 N/m with the mesh and the thickness.", "The slab's two sides differ, so its energy and stress are their means, and any pair of numbers is in the order of the terminations.", "The slab is bare and stoichiometric. A learned potential (PET-OMat) chose its cut and starting positions, from which r²SCAN relaxed it, with its middle held. A reconstruction may have been missed, and no other thickness was tried."], "values": {"mean_surface_energy_J_per_m2": 1.49, "work_function_eV": [3.87, 4.1], "mean_tensile_surface_stress_averaged_over_directions_N_per_m": 0.3, "outer_atoms_move_out_from_slab_middle_A": [{"Y": -0.05}, {"C": -0.44}]}, "structure": {"cell": {"a": 7.167, "b": 7.223, "c": 10.144}, "sites": [["Y", "8h", 0, 0.0175, 0.2427], ["Y", "8i", 0.2364, 0.25, 0.0074], ["C", "4a", 0, 0, 0], ["N", "4c", 0.25, 0.25, 0.25]], "relaxed_in": "r²SCAN", "starting_structure": "a calculated one from the Alexandria database", "slab": {"atoms": 24, "thickness_A": 11.8, "surface_cell": {"a": 7.17, "b": 7.18, "gamma": 60.1}}}, "ground_state": {"method": "r²SCAN", "program": "dft", "energy_above_hull_meV_per_atom": 40, "magnetic_order": "none"}, "notes_on_the_results": {"notes": ["The cut breaks 13.4 Y–Y (3.61 Å) and 6.7 Y–C (2.47 to 2.48 Å) bonds per nm², for the two new faces together.", "Another cut of this face gives 1.47 J/m²."]}, "run_times": {"this_property": ["The learned potential PET-OMat, first guess at the structure, which DFT may not use (12 atoms): 10 s on 4 vCPUs (Intel Xeon).", "The learned potential PET-OMat, screening and relaxations of candidate slabs, 3 runs (at most 112 atoms): from 29 s (1 face) to 2.5 min (12 faces) on 16 vCPUs, summing to 4.2 min.", "r²SCAN relaxation in a fixed cell, 5 runs (cell with vacuum): from 25 s (24 atoms, 36 k-points, 5 steps) to 4.4 min (48 atoms, 18 k-points, 6 steps) on 16 vCPUs, summing to 7.5 min.", "r²SCAN single point, 7 runs: from 16 s (12 atoms, 832 k-points) to 3.5 min (24 atoms, 480 k-points) on 16 vCPUs, summing to 9.8 min.", "r²SCAN single point, 3 runs: from 97 s (12 atoms, 768 k-points) to 8.1 min (24 atoms, 64 k-points, cell with vacuum) on 4 vCPUs, summing to 14 min.", "Together these used 6.7 vCPU-hours.", "These runs were for 5 cuts of its faces together."]}}